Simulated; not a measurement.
{"material": "amorphous In₀.₇Lu₀.₃O₀.₉₁N₀.₃₉ on GaN", "family": "amorphous insulators on GaN and silicon carbide", "design": {"channel": "GaN", "host": "In", "guest": "Lu", "share": 0.3, "nitrogen": 0.3}, "what": "one cell of amorphous In₀.₇Lu₀.₃O₀.₉₁N₀.₃₉", "formula": "In35Lu15N20O45", "method": "Quenched from the melt with the learned potential PET-MAD, which also gave the vibrations, and relaxed with its cell in r²SCAN (our DFT code). The gap with vibrations is from one snapshot, so its difference from the gap at rest is noisy. A gap is at Γ. It passes over one filled level for every 20 anions, and up to as many empty ones that are spread over fewer than ten atoms. The optical permittivity is from r²SCAN in VASP.", "check_against_measurements": {"summary": "Barriers for holes were compared with 18 photoemission values from three groups, mostly of simple oxides on GaN. A change of insulator within one group's values was 0.63 eV off, against 1.03 eV for predicting no change, but among the metal oxides alone it was hardly better than predicting no change. Barriers for electrons failed the same check (1.6 eV off, no better than no change), and oxynitrides, the interface's own dipole and the other properties are unchecked.", "properties": {"barrier for holes": {"bar": "missed, with an error in a change of 0.63 eV, where 0.5 was allowed and predicting no change gives 1.03", "least_change_taken_as_resolved": "0.65 eV"}}, "failed": {"barrier for electrons": "an error in a change of 1.63 eV, against a bar of 0.50 and 1.60 for predicting no change"}}, "known_limit": "Against 12 measured cases on GaN and SiC, ten of this method's conduction edges were within about 0.8 eV, as often high as low. MgO's was about 3 eV too low, and that of an oxide of Al and Ti 1.5 eV too high. So a change in the barrier for electrons between insulators was no better than predicting none.", "caveats": ["By our own rule, a cell is partly crystallised if its cations' strongest Bragg peak is over half a perfect crystal's. Glassy ones have 0.15 to 0.4 of it, and some lie between.", "The hybrid's gaps of these glasses can miss those of real films by about 2 eV either way. Silica's is 9.9 eV against a measured 8.9 (Afanas'ev and Stesmans, 2000), and MgO's barriers on GaN are 2.3 eV for holes and 0.1 for electrons, against a measured 1.2 and 2.8 (Supardan and colleagues, 2019)."], "quench_ps": 14.1, "partly_crystallised": false, "density_g_cm3": 7.657, "optical_permittivity_zz": 5.521, "gap_ev": {"r2scan": 1.098, "hse06": 1.833, "dielectric_dependent_pbe0": 2.03, "dielectric_dependent_pbe0_with_vibrations": 1.977}, "cations": {"In": {"anions_around": 4.686, "median_bond_angstrom": 2.168}, "Lu": {"anions_around": 6.2, "median_bond_angstrom": 2.268}}, "largest_force_left_ev_angstrom": 0.023, "structure_from_learned_potential": {"lattice_angstrom": [[11.815, 0.0, 0.0], [0.0, 11.815, 0.0], [0.0, 0.0, 11.815]], "sites_fractional": [["In", 0.3461, 0.2155, 0.1379], ["O", 0.9639, 0.5615, 0.3934], ["O", 0.1694, 0.3152, 0.4373], ["O", 0.3053, 0.007, 0.8683], ["N", 0.6158, 0.9737, 0.9127], ["O", 0.4283, 0.0691, 0.0614], ["In", 0.2786, 0.4966, 0.2252], ["In", 0.0809, 0.2145, 0.576], ["N", 0.2231, 0.5757, 0.3745], ["Lu", 0.5867, 0.0822, 0.3445], ["N", 0.5531, 0.5312, 0.6843], ["O", 0.0406, 0.7357, 0.1811], ["In", 0.1073, 0.1752, 0.8751], ["Lu", 0.3562, 0.2732, 0.4156], ["Lu", 0.8082, 0.0376, 0.9317], ["O", 0.3484, 0.8196, 0.3592], ["O", 0.8458, 0.8928, 0.4022], ["Lu", 0.2032, 0.7488, 0.289], ["Lu", 0.2742, 0.0228, 0.6788], ["O", 0.4657, 0.0022, 0.4449], ["In", 0.6412, 0.5516, 0.8367], ["In", 0.345, 0.2921, 0.6926], ["N", 0.8105, 0.5948, 0.0788], ["O", 0.079, 0.802, 0.4268], ["In", 0.8636, 0.7054, 0.7369], ["In", 0.124, 0.4514, 0.7497], ["O", 0.8389, 0.9103, 0.7893], ["N", 0.4939, 0.2144, 0.2472], ["O", 0.6911, 0.0678, 0.5345], ["N", 0.939, 0.0955, 0.5608], ["O", 0.4546, 0.7407, 0.8179], ["N", 0.6875, 0.3772, 0.1828], ["Lu", 0.4419, 0.833, 0.5225], ["O", 0.2703, 0.6529, 0.1392], ["In", 0.3902, 0.4073, 0.9483], ["In", 0.6366, 0.6366, 0.5663], ["O", 0.1971, 0.9302, 0.2153], ["N", 0.5249, 0.2288, 0.7318], ["O", 0.2657, 0.6577, 0.9069], ["In", 0.3079, 0.8253, 0.8609], ["In", 0.03, 0.9122, 0.1397], ["O", 0.6103, 0.8087, 0.6129], ["In", 0.8425, 0.2946, 0.219], ["N", 0.2822, 0.3801, 0.0928], ["N", 0.8599, 0.914, 0.0734], ["N", 0.19, 0.1904, 0.7205], ["In", 0.1084, 0.4812, 0.4775], ["In", 0.6464, 0.5315, 0.1035], ["O", 0.7989, 0.1637, 0.7848], ["O", 0.4543, 0.9811, 0.7035], ["In", 0.8203, 0.7543, 0.9944], ["In", 0.907, 0.5045, 0.9501], ["In", 0.8143, 0.0271, 0.6627], ["In", 0.6036, 0.2298, 0.1105], ["O", 0.7636, 0.3193, 0.5992], ["In", 0.6629, 0.2699, 0.8564], ["N", 0.518, 0.5296, 0.9727], ["O", 0.9951, 0.0447, 0.8921], ["In", 0.6023, 0.8398, 0.7881], ["In", 0.3884, 0.5904, 0.74], ["In", 0.8818, 0.3254, 0.7416], ["O", 0.3955, 0.4013, 0.5498], ["In", 0.4164, 0.6691, 0.0331], ["O", 0.3488, 0.1595, 0.559], ["O", 0.5531, 0.2439, 0.4608], ["O", 0.1961, 0.1587, 0.0316], ["O", 0.8148, 0.619, 0.5835], ["N", 0.915, 0.3068, 0.3821], ["O", 0.5014, 0.2621, 0.9619], ["N", 0.6229, 0.9226, 0.239], ["N", 0.9715, 0.6862, 0.8924], ["O", 0.9779, 0.7938, 0.634], ["N", 0.0055, 0.3824, 0.6181], ["O", 0.3938, 0.8445, 0.0319], ["O", 0.2626, 0.1658, 0.2863], ["Lu", 0.0245, 0.8757, 0.8326], ["In", 0.525, 0.104, 0.5934], ["N", 0.0278, 0.3625, 0.8828], ["Lu", 0.8455, 0.4478, 0.4902], ["Lu", 0.0798, 0.197, 0.3092], ["Lu", 0.9034, 0.7317, 0.46], ["O", 0.1365, 0.5816, 0.628], ["O", 0.5485, 0.6679, 0.1617], ["Lu", 0.5851, 0.3676, 0.5991], ["Lu", 0.287, 0.9933, 0.3787], ["O", 0.7525, 0.1404, 0.286], ["O", 0.5262, 0.681, 0.4327], ["O", 0.0427, 0.5203, 0.0888], ["O", 0.6623, 0.4683, 0.4566], ["O", 0.1347, 0.862, 0.9882], ["O", 0.0044, 0.2673, 0.156], ["O", 0.9816, 0.0354, 0.2675], ["O", 0.1792, 0.8643, 0.742], ["In", 0.5832, 0.3711, 0.3274], ["In", 0.0009, 0.9703, 0.4429], ["O", 0.2707, 0.9086, 0.544], ["N", 0.7197, 0.7111, 0.8465], ["Lu", 0.4713, 0.086, 0.8717], ["N", 0.3032, 0.4374, 0.7929], ["In", 0.8043, 0.9663, 0.2426], ["O", 0.7818, 0.6797, 0.3266], ["In", 0.8116, 0.1889, 0.469], ["In", 0.1083, 0.3565, 0.0492], ["In", 0.6222, 0.7502, 0.2959], ["In", 0.3825, 0.564, 0.4604], ["N", 0.768, 0.4201, 0.8526], ["O", 0.7331, 0.1845, 0.0086], ["O", 0.4196, 0.4401, 0.3264], ["O", 0.3457, 0.6851, 0.5936], ["In", 0.1219, 0.6718, 0.0167], ["Lu", 0.2648, 0.9856, 0.0523], ["O", 0.1382, 0.0809, 0.4488], ["In", 0.9194, 0.6068, 0.2205], ["In", 0.5499, 0.9277, 0.0756], ["Lu", 0.1631, 0.7596, 0.5899]]}, "structure_after_r2scan": {"lattice_angstrom": [[11.763, 0.156, -0.258], [0.156, 11.783, 0.033], [-0.258, 0.033, 11.967]], "sites_fractional": [["In", 0.3472, 0.2129, 0.142], ["O", 0.9628, 0.5605, 0.3951], ["O", 0.1664, 0.3167, 0.4417], ["O", 0.3048, 0.0053, 0.8668], ["N", 0.6157, 0.9721, 0.9145], ["O", 0.4273, 0.0683, 0.0598], ["In", 0.2664, 0.4924, 0.2208], ["In", 0.0776, 0.2195, 0.5753], ["N", 0.2183, 0.5728, 0.3683], ["Lu", 0.5867, 0.0787, 0.3475], ["N", 0.5564, 0.5294, 0.6825], ["O", 0.0397, 0.7375, 0.179], ["In", 0.1079, 0.1712, 0.8676], ["Lu", 0.3533, 0.2768, 0.4199], ["Lu", 0.8066, 0.036, 0.9319], ["O", 0.3461, 0.8207, 0.3614], ["O", 0.8448, 0.8959, 0.404], ["Lu", 0.2007, 0.7489, 0.291], ["Lu", 0.2756, 0.0227, 0.6783], ["O", 0.4644, 0.0025, 0.4457], ["In", 0.6386, 0.5543, 0.8395], ["In", 0.3481, 0.2937, 0.6926], ["N", 0.8163, 0.592, 0.0781], ["O", 0.0776, 0.8008, 0.4284], ["In", 0.8556, 0.7133, 0.7363], ["In", 0.1233, 0.4501, 0.749], ["O", 0.8366, 0.9085, 0.7885], ["N", 0.5001, 0.2122, 0.2435], ["O", 0.6917, 0.0682, 0.5362], ["N", 0.9435, 0.0929, 0.5669], ["O", 0.4462, 0.7427, 0.7947], ["N", 0.6849, 0.3755, 0.1845], ["Lu", 0.4419, 0.8318, 0.5235], ["O", 0.2716, 0.6549, 0.1461], ["In", 0.3897, 0.4116, 0.9498], ["In", 0.6365, 0.6337, 0.5679], ["O", 0.1978, 0.9331, 0.2117], ["N", 0.5284, 0.23, 0.7311], ["O", 0.2673, 0.6571, 0.9167], ["In", 0.3081, 0.8208, 0.8618], ["In", 0.0297, 0.9164, 0.138], ["O", 0.6125, 0.8073, 0.6145], ["In", 0.8413, 0.2919, 0.2225], ["N", 0.2846, 0.3778, 0.0894], ["N", 0.857, 0.9142, 0.0754], ["N", 0.1925, 0.1927, 0.7198], ["In", 0.1132, 0.4855, 0.479], ["In", 0.6529, 0.5317, 0.1033], ["O", 0.7984, 0.165, 0.7877], ["O", 0.4586, 0.9843, 0.7051], ["In", 0.8225, 0.7541, 0.9938], ["In", 0.9111, 0.505, 0.9502], ["In", 0.8193, 0.0316, 0.6662], ["In", 0.6046, 0.2275, 0.1098], ["O", 0.7668, 0.3161, 0.5972], ["In", 0.6627, 0.2724, 0.8586], ["N", 0.5189, 0.5319, 0.9729], ["O", 0.9952, 0.0438, 0.8894], ["In", 0.5945, 0.8429, 0.786], ["In", 0.3885, 0.5848, 0.7263], ["In", 0.8808, 0.3269, 0.744], ["O", 0.3919, 0.4063, 0.5504], ["In", 0.4139, 0.6646, 0.0443], ["O", 0.3488, 0.1623, 0.5617], ["O", 0.5472, 0.2441, 0.4609], ["O", 0.1925, 0.1585, 0.0294], ["O", 0.8153, 0.6203, 0.5832], ["N", 0.9147, 0.3026, 0.3856], ["O", 0.5024, 0.2629, 0.9589], ["N", 0.6221, 0.9233, 0.2383], ["N", 0.9705, 0.6862, 0.8939], ["O", 0.9756, 0.7922, 0.6364], ["N", 0.002, 0.3861, 0.6209], ["O", 0.3983, 0.8416, 0.0282], ["O", 0.2634, 0.1695, 0.2885], ["Lu", 0.026, 0.8742, 0.8299], ["In", 0.5264, 0.1043, 0.5946], ["N", 0.0298, 0.3619, 0.8804], ["Lu", 0.8475, 0.4463, 0.4909], ["Lu", 0.0785, 0.1998, 0.3116], ["Lu", 0.9025, 0.7315, 0.4616], ["O", 0.1416, 0.582, 0.6284], ["O", 0.5539, 0.6667, 0.1637], ["Lu", 0.5866, 0.3653, 0.5975], ["Lu", 0.2845, 0.9949, 0.3798], ["O", 0.7513, 0.1383, 0.2911], ["O", 0.5279, 0.6833, 0.4308], ["O", 0.0543, 0.5177, 0.0913], ["O", 0.6598, 0.466, 0.4561], ["O", 0.1338, 0.8613, 0.9886], ["O", 0.0029, 0.2729, 0.1582], ["O", 0.9799, 0.0353, 0.2689], ["O", 0.1781, 0.8654, 0.74], ["In", 0.5814, 0.3679, 0.3255], ["In", 0.0005, 0.972, 0.4448], ["O", 0.2703, 0.9086, 0.5448], ["N", 0.7165, 0.713, 0.8471], ["Lu", 0.4696, 0.0885, 0.8743], ["N", 0.305, 0.4391, 0.7904], ["In", 0.8037, 0.9645, 0.2426], ["O", 0.7854, 0.6839, 0.322], ["In", 0.8125, 0.186, 0.469], ["In", 0.1091, 0.347, 0.0478], ["In", 0.621, 0.752, 0.2982], ["In", 0.3842, 0.5653, 0.4503], ["N", 0.7689, 0.4199, 0.8546], ["O", 0.7337, 0.1827, 0.0104], ["O", 0.4164, 0.4384, 0.3246], ["O", 0.3444, 0.6818, 0.5807], ["In", 0.1226, 0.6721, 0.0189], ["Lu", 0.2646, 0.9831, 0.0495], ["O", 0.1366, 0.0829, 0.4489], ["In", 0.9242, 0.6083, 0.2221], ["In", 0.5532, 0.9259, 0.0734], ["Lu", 0.1636, 0.7612, 0.5912]]}, "run_times": ["r²SCAN and HSE06 on the channel's crystal in our DFT code (4 atoms): 11 s on 16 vCPUs (Intel Xeon).", "melt, quench and vibrations of the glass with PET-MAD, 6 runs (115 atoms): 1,849 to 3,394 s each on 4 vCPUs (AMD EPYC).", "r²SCAN relaxation of the glass in our DFT code, 6 runs (115 atoms): 380 to 664 s each on 16 vCPUs (AMD EPYC, Intel Xeon).", "levels of the glass in our DFT code, once with HSE06 and twice with dielectric-dependent PBE0, 6 runs (115 atoms): 629 to 1,023 s each on 16 vCPUs (AMD EPYC, Intel Xeon).", "melt and quench of the insulator on the channel with PET-MAD, 10 runs (298 atoms): 727 to 1,583 s each on 16 vCPUs (AMD EPYC, Intel Xeon).", "r²SCAN relaxation of the stack in our DFT code, 10 runs (388 atoms): 654 to 1,577 s each on 16 vCPUs (AMD EPYC, Intel Xeon)."]}